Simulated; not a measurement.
{"formula": "BiTaO4", "space_group": "Pnc2", "property": "band gap under pressure", "method": {"name": "r²SCAN, from cells of slightly less and more volume with the shape and atoms relaxed, at 0 K", "program": "dft", "known_error": "In our tests of r²SCAN on nine mostly stiff crystals without moments, the gap's dE/d ln V was on average 1.0 eV from the measured one and its dE/dP 7 meV per GPa, though a soft crystal's error per GPa can be many times that."}, "notes": ["The slopes leave out spin–orbit coupling, which can change them.", "The remaining notes are on the crystal's structure and ground state.", "With spin–orbit coupling a gap in r²SCAN is usually too narrow, so it needn't be nearer the real one than the gap without."], "caution": "Some of these results are doubtful; see the notes after them.", "structure": {"cell": {"a": 5.431, "b": 5.301, "c": 5.718}, "sites": [["Bi", "2a", 0, 0, 0], ["Ta", "2b", 0.5, 0, 0.3983], ["O", "4c", 0.2023, 0.1644, 0.3031], ["O", "4c", 0.3573, 0.742, 0.1037]], "relaxed_in": "r²SCAN", "starting_structure": "a calculated one from the Alexandria database"}, "values": {"gap_slope_with_pressure_meV_per_GPa": -38.7, "gap_slope_with_log_volume_eV": 4.0, "least_direct_gap_slope_with_log_volume_eV": null, "hydrostatic_bulk_modulus_GPa": 103}, "ground_state": {"method": "r²SCAN", "program": "dft", "energy_above_hull_meV_per_atom": 61, "band_gap_eV": 3.71, "band_gap_with_spin_orbit_eV": 3.19, "magnetic_order": "none"}, "notes_on_the_results": {"notes": ["With 2% less and more volume (steps of 0.02 in ln V), and the shape and atoms relaxed, the pressure changes by +2.13 and −2.00 GPa, which is a bulk modulus of 103 GPa. Each 1% of volume changes a by 0.40%, b by 0.02% and c by 0.58%.", "The r²SCAN gap changes by −84 meV when squeezed and by +76 meV when stretched, so dE/d ln V is 4.00 eV and dE/dP is −38.7 meV per GPa.", "The least direct gap changes by −38 meV when squeezed and by +51 meV when stretched. Those make no single slope. The squeezed side alone gives a dE/d ln V of 1.89 eV and the stretched side 2.56, and neither counts as a result.", "The remaining notes are on the crystal's structure and ground state.", "The crystal lies 61 meV per atom above another structure of this formula, a measured one (COD 1532721) in space group Pnna.", "Without spin–orbit coupling, a wide gap in r²SCAN of an oxide of Bi is typically within about 10% of the measured edge of absorption."]}, "run_times": {"this_property": ["r²SCAN relaxation in a fixed cell, 8 runs (12 atoms, 250 k-points): from 9 s (1 step) to 26 s (5 steps) on 16 vCPUs, summing to 2.5 min.", "r²SCAN single point with band energies, 3 runs (12 atoms, 54 k-points): from 16 s to 18 s (both of those: bands at 57 k-points) on 4 vCPUs (AMD EPYC), summing to 51 s.", "Together these used 44 vCPU-minutes."]}}